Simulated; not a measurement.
{"formula": "Bi3SbO7", "space_group": "P-1", "property": "point defect", "of": {"defect": "interstitial Bi"}, "method": {"name": "HSE06 supercell at one k-point, with the atoms held where r²SCAN left them after a search in PBEsol, and corrected for its size", "program": "VASP 6.6.1, with our DFT code for the band gap and the permittivities, and pydefect 0.10.1 for the correction"}, "notes": ["Charges from +3 to +1 were calculated, in a supercell of 66 atoms whose images lie 10.0 Å apart. There, at one mean-value k-point, away from Γ, VASP relaxed twelve defect structures with PBEsol, and then, with r²SCAN, the best at each charge that the defect held. A relaxation stops, often at its first step in the second functional, once it is predicted to gain under 4 meV more in the first or 8 meV in the second, and that gain is counted. One that runs out of steps may have up to 50 meV left. The size correction (after Kumagai and Oba) uses a static permittivity of 18 to 54 by axis.", "The search stops at a charge of +3, though the defect has more electrons to lose. So a level may be missing where the Fermi level is low.", "Only its likeliest places were calculated, so a lower one may have been missed. Only the nearest neighbours are listed, so longer bonds may be left out.", "In such a compound of Bi, HSE06's gap may be too wide as well as too narrow, and the levels' depths err with it.", "The remaining notes are on the crystal's structure and ground state.", "With spin–orbit coupling a gap in r²SCAN is usually too narrow, so it needn't be nearer the real one than the gap without."], "values": {"host_band_gap_eV": 3.53, "stable_charges": null, "transition_levels": [{"charges": "+3/+1", "above_valence_band_eV": 2.43, "below_conduction_band_eV": 1.1}, {"charges": "+1/0", "above_valence_band_eV": null, "below_conduction_band_eV": null}]}, "structure": {"cell": {"a": 6.643, "b": 7.032, "c": 7.62, "alpha": 73.5, "beta": 89.24, "gamma": 75.84}, "sites": [["Bi", "2i", 0.2611, 0.543, 0.3678], ["Bi", "2i", 0.2647, 0.4962, 0.8777], ["Bi", "2i", 0.4883, 0.009, 0.2557], ["Sb", "1a", 0, 0, 0], ["Sb", "1b", 0, 0, 0.5], ["O", "2i", 0.0942, 0.9279, 0.2687], ["O", "2i", 0.1118, 0.7026, 0.6189], ["O", "2i", 0.1141, 0.7017, 0.0355], ["O", "2i", 0.2738, 0.0576, 0.524], ["O", "2i", 0.2741, 0.0499, 0.9424], ["O", "2i", 0.4703, 0.3775, 0.1839], ["O", "2i", 0.4722, 0.3381, 0.6371]], "relaxed_in": "r²SCAN", "starting_structure": "a measured one from the Crystallography Open Database"}, "ground_state": {"method": "r²SCAN", "program": "our DFT code", "energy_above_hull_meV_per_atom": 0, "magnetic_order": "none"}, "notes_on_the_results": {"notes": ["VASP then ran HSE06 on four of the defect's structures and on the perfect cell, with the atoms held. Those are the states that were stable in r²SCAN or might become so, and the hybrid hasn't tested any other charge. The valence-band top is the perfect cell's highest level, moved by r²SCAN's step from its k-point to the true top, and the gap of 3.5 eV is HSE06's by our DFT code. These values leave out spin–orbit coupling, which narrows the ground state's gap by 0.25 eV.", "The study in r²SCAN has these doubts. A separate search, for the crystal's doping limits, found this defect lower, with a formation energy at the valence-band top of −4.65 eV at a charge of +5. So which charges are stable isn't settled, nor is any level or energy that this undercuts. No charge more negative than +1 was calculated. The defect may rearrange again to take more carriers, so which of those are stable isn't known. The hybrid ran only on its structures, so a level beside a charge of +5 and 0 isn't settled here either.", "As the Fermi level rises through the gap, the defect's charge seems to go from +3 to +1, then 0. (+3/+1) lies 2.43 eV above the valence-band top and 1.10 eV below the conduction-band bottom. It takes more than one electron at once (negative U), and there the charge +2 lies 0.48 eV higher. (+1/0) isn't settled: at a charge of 0, its electron might trap itself in so polar a crystal, and no distortion that would trap it was calculated. It isn't known whether the defect can turn negative.", "Counting from the valence-band top, the study from r²SCAN's energies, in the same gap, has (+3/+1) at 2.38 eV; (+1/0) not settled. Not all of that study's levels are settled.", "At a charge of +3, it has 5 O at 2.16 to 2.57 Å. At a charge of +1, it has 4 O at 2.21 to 2.50 Å, and one Bi atom has moved 1.0 Å away from it.", "The remaining notes are on the crystal's structure and ground state.", "Without spin–orbit coupling, a wide gap in r²SCAN of an oxide of Bi is typically within about 10% of the measured edge of absorption."], "on_the_method": {"known_error": "This sort of defect wasn't checked systematically, but donors' levels deeper than 0.1 eV were 0.3 eV from measured ones on average, and anion vacancies' 0.5 eV."}}, "run_times": {"this_property": ["Our DFT code, r²SCAN single point (22 atoms, 36 k-points): 13 s on 4 vCPUs (Intel Xeon 6975P-C).", "Our DFT code, HSE06 single point with band energies (22 atoms, 36 k-points, bands at 3 k-points): 4.4 min on 16 vCPUs (AMD EPYC).", "Our DFT code, r²SCAN single point with band energies (22 atoms, 60 k-points, bands at 4 k-points): 10 s on 16 vCPUs (AMD EPYC).", "Our DFT code, r²SCAN DFPT Γ-point phonons, permittivity and Born charges with their ground state (22 atoms, 48 k-points, further k-points of its own for the field's response): 2.1 min on 16 vCPUs (AMD EPYC).", "pydefect, finite-size charge corrections, 26 runs: 2 to 5 s each on 4 vCPUs (AMD EPYC), summing to 71 s.", "Its runs, timed or not, include those on the perfect crystal, and the semilocal search for the defect's structures."]}}